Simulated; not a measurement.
{"formula": "SrMn4O8", "space_group": "C2/m", "property": "vacancy", "of": {"defect": "O vacancy", "site": ["O", "8j", 0.2309, 0.2414, 0.3192], "charge": 0}, "method": {"name": "r²SCAN+U (U = 1.7 eV on Mn) supercell, relaxed in a fixed cell", "program": "dft", "known_error": ""}, "notes": ["It is in a ferromagnetic supercell of 78 atoms that repeats every 10.4 Å.", "With a U, the energy of elemental O has a shift that is fitted to measured formation enthalpies.", "In the compound the chemical potential of O is at most its element's, and wherever it is lower, the vacancy costs less by as much.", "Only the neutral defect was calculated, though in a crystal with a gap a charged one may cost less.", "An element's sites are numbered in the order in which the structure lists them.", "The remaining notes are on the crystal's structure and ground state.", "In our tests on oxides, the gap in r²SCAN with a U missed measured ones by 0.5 eV on average, and was about as often too wide as too narrow.", "r²SCAN+U can choose the wrong magnetic order, or give one to a crystal that really has none."], "caution": "The crystal's structure or ground state is in some doubt; see the notes after the results.", "values": {"formation_energy_with_its_atom_put_in_its_element_eV": 3.15, "element_as": "O₂'s fitted energy", "change_of_net_moment_muB": 2.0}, "structure": {"cell": {"a": 10.613, "b": 5.684, "c": 7.637, "beta": 128.12}, "sites": [["Sr", "2a", 0, 0, 0], ["Mn", "4h", 0, 0.2515, 0.5], ["Mn", "4i", 0.2589, 0, 0.5158], ["O", "4i", 0.0269, 0, 0.3559], ["O", "4i", 0.4806, 0, 0.6529], ["O", "8j", 0.2309, 0.2414, 0.3192]], "relaxed_in": "r²SCAN+U (U = 1.7 eV on Mn)", "starting_structure": "a calculated one from the Alexandria database"}, "ground_state": {"method": "r²SCAN+U", "program": "dft", "energy_above_hull_meV_per_atom": 28, "magnetic_order": "ferromagnetic", "kind_of_order_is_decided_in_this_method": false}, "notes_on_the_results": {"notes": ["Of the sites that DFT relaxed, the cheapest is O3.", "Relaxing moves the nearest atoms: 2 Mn by 0.10 Å outwards on average.", "The crystal's gap in r²SCAN+U is 1.22 eV, and the vacancy leaves no level deep in it, and no free electrons or holes. Its filled levels lie in the valence band or near it, so any electrons that it frees lie that low, which doesn't rule out a deep donor.", "Taken as a simple anion's, the vacancy frees two electrons. A U can hold them on single atoms, so relaxations were started with them on chosen atoms, and with none chosen. In the lowest, they go mainly to 2 Mn at 1.9 Å from the empty site. The moment within those atoms' spheres is 3.2 μB, against 2.7 in the crystal. Every start ended in that state. Other placements may be lower.", "A learned potential (PET-OMat) gave DFT its first guesses, and found no other low minimum by pushing the atoms around this vacancy. Also relaxed: O2, 0.21 eV higher (its largest move is O's 0.45 Å); O1, 0.76 eV higher (its largest move is O's 0.27 Å and its highest filled level lies about 0.5 eV above the valence band).", "The remaining notes are on the crystal's structure and ground state.", "The magnetic order is undecided, since the lowest states are too close to rank with confidence.", "The gap depends on the order: in r²SCAN+U and on the same k-points, another state, with opposed spins and no net moment, has a gap that is 0.09 eV wider."]}, "run_times": {"this_property": ["The learned potential PET-OMat, relaxations of a supercell with a vacancy (77 atoms, 3 defect positions): 58 s on 16 vCPUs (AMD EPYC).", "r²SCAN+U relaxation in a fixed cell, 12 runs (8 k-points, spin-polarised): from 78 s (77 atoms, 6 steps) to 5.0 min (77 atoms, 8 steps) on 16 vCPUs, summing to 36 min.", "r²SCAN+U single point, 2 runs (13 atoms, spin-polarised): 25 s (48 k-points) and 36 s (96 k-points) on 4 vCPUs (Intel Xeon).", "r²SCAN+U single point (77 atoms, 16 k-points, spin-polarised): 1.9 min on 16 vCPUs (Intel Xeon).", "Together these used 10 vCPU-hours.", "Its runs, timed or not, include those on the perfect crystal, but not any shared ones behind its element's energy."]}}